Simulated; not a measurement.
{"formula": "LaNi5Sn", "space_group": "P6_3/mmc", "property": "orbital make-up of the electronic states", "method": {"name": "r²SCAN, with Löwdin's projections of the states", "program": "our DFT code", "known_error": "In our tests on 61 crystals, our DFT code and VASP agreed within 0.05 eV on a centre and 1 point on a share nine times in ten, but another choice of orbitals often changes a share by 10 to 60% of itself, and typically moves a centre by 0.1 eV, or by 0.3 for an early metal's d and 0.7 for a metal's p."}, "notes": ["Our DFT code projects the states on free atoms' orbitals, made orthogonal by Löwdin's method, and our own script averages over energy, so counts and shares are approximate.", "A shell's centre is the mean energy of the middle 80% of its filled states, over all its element's atoms, and its marks are the means around their 10% and 90% points. Its count includes its share of the bonds, so a formally empty shell has one too.", "Energies are from the Fermi level, and states are counted down to −12 eV, or −17 for La 5d, Sn 5s and Sn 5p. A shell may have gaps between its marks, so its centre is a mean and needn't be a level. Weight in a distant band can pull a mark far out, and the centre too.", "Densities of states are of both spins, and are converged to about 5%, except beside narrow peaks and in dips. Those at the Fermi level are averaged over about 0.1 eV, so beside a steep edge they take in its tail.", "The rest of the states lies in shells that aren't named, such as most elements' outer s, or in no orbital, as between the atoms. Most metals' empty p shells aren't projected on, so their neighbours' counts and shares take in part of that weight.", "The d shell of La is wide enough to take in part of the neighbours' states, so its weight in the filled states and at the Fermi level can be too high.", "The f shell of La is empty in the free atom, so its count is mixed in from other states, and its weight in the filled states and at the Fermi level depends much on the projection.", "These states are calculated without spin–orbit coupling, which would split Sn 5p.", "The remaining notes are on the crystal's structure and ground state.", "r²SCAN can give a metal moments that are too large, or that the real one lacks, and can choose the wrong order."], "caution": "The crystal's structure or ground state is in some doubt; see the notes after the results.", "values": {"filled_shells": {"La 5d": {"electrons_per_atom": 2.6, "centre_eV": -2.98, "lower_mark_eV": -6.2, "upper_mark_eV": -0.8}, "La 4f": {"electrons_per_atom": 0.3, "centre_eV": -1.78, "lower_mark_eV": -3.7, "upper_mark_eV": -0.3}, "Ni 3d": {"electrons_per_atom": 8.9, "centre_eV": -1.84, "lower_mark_eV": -3.4, "upper_mark_eV": -0.6}, "Sn 5s": {"electrons_per_atom": 1.4, "centre_eV": -8.15, "lower_mark_eV": -9.3, "upper_mark_eV": -3.5}, "Sn 5p": {"electrons_per_atom": 2.9, "centre_eV": -3.66, "lower_mark_eV": -6.6, "upper_mark_eV": -1.2}}, "states_at_the_fermi_level_per_eV_per_atom": 0.69, "mean_states_per_eV_per_atom_in_ranges_from_the_fermi_level": {"−1.5 to 0 eV": 1.93, "−0.3 to 0 eV": 0.95, "0 to 0.3 eV": 0.67, "0 to 1.5 eV": 0.55}, "shares_at_the_fermi_level_percent": {"Ni 3d": 70, "Sn 5p": 9, "La 5d": 6, "La 4f": 2, "Sn 5s": 1, "the rest": 13}, "states_at_the_fermi_level_per_eV_per_atom_of_its_element": {"La 5d": 0.28, "La 4f": 0.075, "Ni 3d": 0.68, "Sn 5s": 0.053, "Sn 5p": 0.42}}, "structure": {"cell": {"a": 4.919, "c": 19.723}, "sites": [["La", "2a", 0, 0, 0], ["La", "2c", "1/3", "2/3", 0.25], ["Ni", "2b", 0, 0, 0.25], ["Ni", "2d", "1/3", "2/3", 0.75], ["Ni", "4f", "1/3", "2/3", 0.5451], ["Ni", "12k", 0.1665, 0.333, 0.6472], ["Sn", "4f", "1/3", "2/3", 0.0875]], "relaxed_in": "r²SCAN", "starting_structure": "a calculated one from the Materials Project"}, "ground_state": {"method": "r²SCAN", "program": "our DFT code", "energy_above_hull_meV_per_atom": 23, "magnetic_order": "antiferromagnetic", "kind_of_order_is_decided_in_this_method": false}, "notes_on_the_results": {"notes": ["Within 1.5 eV of the Fermi level the density of states, per eV and atom and averaged over about 0.1 eV, is highest (2.67) at −1.35 eV. Within 1.5 eV of the Fermi level it is lowest (0.38) at +1.45 eV.", "The remaining notes are on the crystal's structure and ground state.", "The magnetic order is undecided, since the lowest states are too close to rank with confidence."]}, "run_times": {"this_property": ["Our DFT code, r²SCAN single point with density of states (28 atoms, 192 k-points, 1,024-point k-mesh for the density of states, spin-polarised): 8.5 min on 16 vCPUs (AMD EPYC)."]}}